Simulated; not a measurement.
{"formula": "LiGeTaO5", "space_group": "C2/c", "property": "band gap", "method": {"name": "HSE06, without phonons or spin–orbit coupling, but for the values that name the coupling", "program": "dft"}, "notes": ["The change that spin–orbit coupling makes to the gap is from HSE06 made self-consistent with it.", "Coordinates of k are in the reciprocal axes of the conventional cell."], "values": {"band_gap_eV": 5.5, "gap_type": "direct", "valence_top_at": "zone-boundary point k = (0.5, 0.5, 0)", "conduction_bottom_at": "zone-boundary point k = (0.5, 0.5, 0)", "least_direct_gap_eV": 5.5, "band_gap_with_spin_orbit_eV": 5.45, "least_direct_gap_with_spin_orbit_eV": 5.45}, "structure": {"cell": {"a": 7.599, "b": 8.104, "c": 7.492, "beta": 119.58}, "sites": [["Li", "4e", 0, 0.3078, 0.25], ["Ge", "4e", 0, 0.6388, 0.25], ["Ta", "4a", 0, 0, 0], ["O", "4e", 0, 0.0675, 0.25], ["O", "8f", -0.0013, 0.2381, 0.558], ["O", "8f", 0.1985, 0.4962, 0.3489]], "relaxed_in": "r²SCAN", "starting_structure": "a measured one from the Crystallography Open Database"}, "ground_state": {"method": "r²SCAN", "program": "dft", "energy_above_hull_meV_per_atom": 8, "band_gap_eV": 4.37, "band_gap_with_spin_orbit_eV": 4.31, "magnetic_order": "none"}, "notes_on_the_results": {"on_the_method": {"known_error": "In our tests on 35 oxides of early transition metals to which it gave over 4 eV, HSE06's gap was always wider than the measured one, mostly an edge of absorption, by 1.0 eV on average."}}, "run_times": {"this_property": ["HSE06 single point with band energies, 2 runs (16 atoms): 18 s (32 k-points, bands at 3 k-points) and 18 s (3×3×3 k-mesh, bands at 1 k-point) on 16 vCPUs (AMD EPYC).", "HSE06+SOC single point with band energies (16 atoms, 3×3×3 k-mesh, bands at 1 k-point): 88 s on 16 vCPUs (AMD EPYC).", "Together these used 33 vCPU-minutes."]}}